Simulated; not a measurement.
{"formula": "TiRuRh6", "space_group": "P4/mmm", "property": "relaxed structure and formation energy", "method": {"name": "r²SCAN", "program": "dft", "known_error": "On alloys and other crystals with few anions or none in our tests, it missed measured formation enthalpies by 0.05 eV per atom and volumes by 1.5% on average. Its competing phases and elements may have used any of our builds. Put on one zero, their energies agreed within 0.13 meV per atom in nine of ten, but about one magnetic run in fifty ended in another state."}, "notes": ["A learned potential took the relaxation's first steps, and DFT finished it. No distortion of lower symmetry was looked for, except any that an order of spins or orbitals brings, so the crystal may be unstable against one.", "The hull is built from a list of measured and predicted phases of these elements, in the same method. Most of those were relaxed by a learned potential and then loosely by DFT, which in a few left the potential's cell as it was.", "In our tests the cohesive energies of 22 transition metals missed by 0.4 eV per atom on average, and a compound carries its elements' errors in proportion.", "The states at the Fermi level are averaged over about 0.1 eV.", "A label such as Rh1 counts that element's sites, in the structure's order.", "The formation energy is relative to ω-Ti (lower in r²SCAN than its usual form), hcp Ru and fcc Rh.", "Our list of phases has no other structure of this formula, so none was compared.", "The calculation leaves out spin–orbit coupling, which is strong on Ru, and can change or remove the moments, and with them the order and any gap.", "r²SCAN can give a metal moments that are too large, or that the real one lacks, and can choose the wrong order."], "structure": {"cell": {"a": 5.388, "c": 3.822}, "sites": [["Ti", "1a", 0, 0, 0], ["Ru", "1c", 0.5, 0.5, 0], ["Rh", "2f", 0, 0.5, 0], ["Rh", "4k", 0.252, 0.252, 0.5]], "relaxed_in": "r²SCAN", "before_relaxation": {"source": "a calculated one from the Alexandria database", "space_group": "P4/mmm", "cell": {"a": 5.431, "c": 3.86}, "sites": [["Ti", "1a", 0, 0, 0], ["Ru", "1c", 0.5, 0.5, 0], ["Rh", "2f", 0, 0.5, 0], ["Rh", "4k", 0.2525, 0.2525, 0.5]]}}, "values": {"formation_energy_eV_per_atom": -0.299, "energy_above_hull_meV_per_atom": 50, "cohesive_energy_eV_per_atom": 5.75, "band_gap_eV": 0.0, "states_at_fermi_level_per_eV_per_atom": 0.82, "unenhanced_sommerfeld_coefficient_mJ_per_K2_per_mol_of_atoms": 1.93, "density_g_per_cm3": 11.47, "volume_Å3_per_atom": 13.87, "magnetic_order": "ferromagnetic", "kind_of_order_is_decided_in_this_method": true, "net_moment_μB_per_formula_unit": 1.62, "dimensions_of_bonding": 3, "is_polar": false, "nearest_neighbours_Å": {"Rh–Rh": 2.67, "Ru–Rh": 2.69, "Ti–Rh": 2.69}, "neighbours": {"Ti": "12 Rh (4 at 2.69 and 8 at 2.71 Å) [cuboctahedron]", "Ru": "12 Rh at 2.69 Å [cuboctahedron]", "Rh1": "2 Ti at 2.69 Å, 2 Ru at 2.69 Å and 8 Rh at 2.70 Å [cuboctahedron]", "Rh2": "8 Rh (2 at 2.67, 4 at 2.70 and 2 at 2.72 Å), 2 Ru at 2.69 Å and 2 Ti at 2.71 Å [cuboctahedron]"}, "shortest_distances_of_other_pairs_Å": {"Ti–Ru": 3.81, "Ti–Ti": 3.82, "Ru–Ru": 3.82}, "lowest_mixture_of_other_formulas": [{"formula": "TiRh7", "space_group": "Fm-3m", "share_of_atoms": 0.75, "formation_energy_eV_per_atom": -0.354, "structure_is_from": "Alexandria"}, {"formula": "TiRh3", "space_group": "Pm-3m", "share_of_atoms": 0.125, "formation_energy_eV_per_atom": -0.671, "structure_is_from": "the Materials Project"}, {"formula": "Ru", "share_of_atoms": 0.125}], "energy_above_that_mixture_meV_per_atom": 50}, "run_times": {"relaxation_and_ground_state": ["The learned potential PET-MAD, first guess at the structure, which DFT may not use (8 atoms): 13 s on 4 vCPUs (AMD EPYC).", "r²SCAN single point, 10 runs: from 7 s (8 atoms, 300 k-points, light settings) to 40 s (16 atoms, 192 k-points, spin-polarised, light settings) on 4 vCPUs (AMD EPYC), summing to 3.5 min.", "r²SCAN single point, 5 runs (spin-polarised): from 11 s (16 atoms, 160 k-points, light settings) to 45 s (32 atoms, 224 k-points) on 16 vCPUs (AMD EPYC), summing to 2.3 min.", "r²SCAN relaxation, 3 runs (spin-polarised): from 13 s (8 atoms, 350 k-points, 5 steps) to 1.9 min (32 atoms, 224 k-points, 4 steps) on 16 vCPUs (AMD EPYC), summing to 2.5 min.", "r²SCAN single point with band energies (8 atoms, 896 k-points, bands at 198 k-points, spin-polarised): 12 s on 16 vCPUs (AMD EPYC).", "Together these used 96 vCPU-minutes."]}}